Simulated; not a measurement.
{"formula": "CsLiTiCl6", "space_group": "P312", "property": "relaxed structure and formation energy", "method": {"name": "r²SCAN+rVV10", "program": "dft"}, "notes": ["A learned potential took the relaxation's first steps, and DFT finished it. No distortion of lower symmetry was looked for, except any that an order of spins or orbitals brings, so the crystal may be unstable against one.", "The hull is built from a list of measured and predicted phases of these elements, in the same method. Most of those were relaxed by a learned potential and then loosely by DFT, which in a few left the potential's cell as it was.", "In our tests the cohesive energies of 22 transition metals missed by 0.4 eV per atom on average, and a compound carries its elements' errors in proportion.", "Our list of phases has no other structure of this formula, so none was compared.", "The gap of a halide in r²SCAN+rVV10 is typically 25 to 35% too narrow, by our tests."], "values": {"formation_energy_eV_per_atom": -2.062, "energy_above_hull_meV_per_atom": 56, "cohesive_energy_eV_per_atom": 3.75, "band_gap_eV": 2.61, "gap_is_direct": false, "least_direct_gap_eV": 2.64, "density_g_per_cm3": 2.48, "volume_Å3_per_atom": 29.83, "magnetic_order": "none", "dimensions_of_bonding": 3, "is_polar": false, "nearest_neighbours_Å": {"Ti–Cl": 2.35, "Li–Cl": 2.52, "Cs–Cl": 3.42}, "neighbours": {"Cs": "6 Cl at 3.42 Å", "Li": "6 Cl at 2.52 Å [LiCl₆ octahedron, angles 79 to 95°]", "Ti": "6 Cl at 2.35 Å [TiCl₆ octahedron, angles 86 to 95°]", "Cl": "1 Ti at 2.35 Å, 1 Li at 2.52 Å and 1 Cs at 3.42 Å"}, "shortest_distances_of_other_pairs_Å": {"Li–Ti": 3.66}, "lowest_mixture_of_other_formulas": [{"formula": "Cs2TiCl6", "space_group": "Fm-3m", "share_of_atoms": 0.5, "formation_energy_eV_per_atom": -2.236, "structure_is_from": "the Materials Project"}, {"formula": "TiCl4", "space_group": "C2/c", "share_of_atoms": 0.278, "formation_energy_eV_per_atom": -1.897, "structure_is_by_analogy": true}, {"formula": "LiCl", "space_group": "Fm-3m", "share_of_atoms": 0.222, "formation_energy_eV_per_atom": -2.126, "structure_is_from": "the Materials Project"}], "energy_above_that_mixture_meV_per_atom": 56}, "structure": {"cell": {"a": 6.338, "c": 7.719}, "sites": [["Cs", "1a", 0, 0, 0], ["Li", "1d", "1/3", "2/3", 0.5], ["Ti", "1f", "2/3", "1/3", 0.5], ["Cl", "6l", 0.3773, 0.0202, 0.6766]], "relaxed_in": "r²SCAN+rVV10", "before_relaxation": {"source": "a calculated one from the Alexandria database", "space_group": "P312", "cell": {"a": 6.554, "c": 7.71}, "sites": [["Cs", "1a", 0, 0, 0], ["Li", "1d", "1/3", "2/3", 0.5], ["Ti", "1f", "2/3", "1/3", 0.5], ["Cl", "6l", 0.3902, 0.0251, 0.6786]]}}, "notes_on_the_results": {"notes": ["Through its 6 Cl, Li shares edges with 3 Ti. Through its 6 Cl, Ti shares edges with 3 Li. That count leaves out Cs.", "The formation energy is relative to bcc Cs, bcc Li, ω-Ti (lower in r²SCAN+rVV10 than its usual form) and Cl₂ molecules.", "The TiCl₄ in the mixture lies 12 meV per atom below a measured form, which is in space group P2_1/c (COD 2201249).", "No moments survive from a start with parallel spins.", "The band gap is indirect, from a point near k = (0.33, 0.33, 0.4) to Γ. The least direct gap lies at M. Here k is in the reciprocal axes of the conventional cell."], "on_the_method": {"known_error": "On compounds with a large volume per atom in our tests, it missed measured formation enthalpies by 0.06 eV per atom and volumes by 1.7% on average. Its competing phases and elements may have used any of our builds. Put on one zero, their energies agreed within 0.13 meV per atom in nine of ten, but about one magnetic run in fifty ended in another state."}}, "run_times": {"relaxation_and_ground_state": ["The learned potential PET-MAD, first guess at the structure, which DFT may not use (9 atoms): 13 s on 4 vCPUs (AMD EPYC).", "r²SCAN+rVV10 single point, 2 runs (9 atoms): 16 s (180 k-points) and 18 s (48 k-points, spin-polarised) on 4 vCPUs (Intel Xeon).", "r²SCAN+rVV10 relaxation (9 atoms, 48 k-points, 5 steps): 19 s on 4 vCPUs (Intel Xeon).", "r²SCAN+rVV10 single point with band energies, 3 runs (9 atoms, 48 k-points): from 9 s (bands at 12 k-points) to 25 s (bands at 55 k-points) on 4 vCPUs (Intel Xeon), summing to 49 s.", "Together these used 7.7 vCPU-minutes."]}}